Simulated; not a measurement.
{"formula": "Ag3P2S8", "space_group": "P-3m1", "property": "relaxed structure and formation energy", "method": {"name": "r²SCAN+rVV10", "program": "dft"}, "notes": ["The hull is built from a list of measured and predicted phases of these elements, in the same method. Most of those were relaxed by a learned potential and then loosely by DFT, which in a few left the potential's cell as it was.", "In our tests the cohesive energies of 22 transition metals missed by 0.4 eV per atom on average, and a compound carries its elements' errors in proportion.", "A label such as S1 counts that element's sites, in the structure's order.", "The formation energy is relative to fcc Ag, black P (measured enthalpies usually start from red P or else from white P, which lies higher) and orthorhombic S₈.", "Our list of phases has no other structure of this formula, so none was compared.", "r²SCAN+rVV10 can give a metal moments that are too large, or that the real one lacks, and can choose the wrong order."], "caution": "Some of these results are doubtful; see the notes after them.", "structure": {"cell": {"a": 7.791, "c": 6.083}, "sites": [["Ag", "3e", 0.5, 0, 0], ["P", "2d", "1/3", "2/3", 0.3738], ["S", "2d", "1/3", "2/3", 0.6972], ["S", "6i", 0.1923, 0.8077, 0.2376]], "relaxed_in": "r²SCAN+rVV10", "before_relaxation": {"source": "a calculated one from the Open Quantum Materials Database", "space_group": "P-3m1", "cell": {"a": 7.402, "c": 7.154}, "sites": [["Ag", "3e", 0.5, 0, 0], ["P", "2d", "1/3", "2/3", 0.3377], ["S", "2d", "1/3", "2/3", 0.6091], ["S", "6i", 0.1852, 0.8148, 0.2107]]}}, "values": {"formation_energy_eV_per_atom": -0.123, "energy_above_hull_meV_per_atom": 95, "cohesive_energy_eV_per_atom": 3.29, "band_gap_eV": 0.0, "states_at_fermi_level_per_eV_per_atom": 0.2, "unenhanced_sommerfeld_coefficient_mJ_per_K2_per_mol_of_atoms": 0.47, "density_g_per_cm3": 3.33, "volume_Å3_per_atom": 24.6, "magnetic_order": "ferromagnetic", "kind_of_order_is_decided_in_this_method": false, "net_moment_μB_per_formula_unit": 2.88, "dimensions_of_bonding": 3, "is_polar": false, "nearest_neighbours_Å": {"P–S": 1.97, "Ag–S": 2.55}, "neighbours": {"Ag": "6 S (4 at 2.55 and 2 at 2.91 Å) [AgS₆ octahedron, uneven bonds, angles 81 to 99°]", "P": "4 S (1 at 1.97 and 3 at 2.08 Å)", "S1": "1 P at 1.97 Å and 3 Ag at 2.91 Å", "S2": "1 P at 2.08 Å and 2 Ag at 2.55 Å"}, "shortest_distances_of_other_pairs_Å": {"Ag–P": 3.2, "Ag–Ag": 3.9}, "lowest_mixture_of_other_formulas": [{"formula": "Ag4P2S7", "space_group": "C2/c", "share_of_atoms": 0.75, "formation_energy_eV_per_atom": -0.251, "structure_is_from": "the Materials Project"}, {"formula": "P2S7", "space_group": "P-1", "share_of_atoms": 0.173, "formation_energy_eV_per_atom": -0.174, "structure_is_from": "the Materials Project"}, {"formula": "S", "share_of_atoms": 0.077}], "energy_above_that_mixture_meV_per_atom": 95}, "notes_on_the_results": {"notes": ["DFT reaches this structure both by itself and after a learned potential has taken the relaxation's first steps. No distortion of lower symmetry was looked for, except any that an order of spins or orbitals brings, so the crystal may be unstable against one.", "The states at the Fermi level are averaged over about 0.1 eV. Its bands overlap so little that this average may be what gives it most of them, so they and the Sommerfeld coefficient are only rough.", "The crystal's relaxation moved far from the starting structure.", "Through its 6 S, Ag shares edges with 4 Ag and 2 P, and corners with 2 P. Through its 4 S, P shares edges with 3 Ag, and corners with 3 Ag.", "The crystal's strongest bonds, judged by their lengths, formed layers before its relaxation, and now form a three-dimensional network. A bond that joins them, Ag–S, has shortened from 3.52 to 2.91 Å.", "The magnetic order is undecided, since the lowest states are too close to rank with confidence.", "It has no gap, as the valence and conduction bands overlap, by at least 0.17 eV.", "Its bands, in r²SCAN+rVV10, touch or overlap only slightly, and that functional can close a real gap."], "on_the_method": {"known_error": "On compounds with a large volume per atom in our tests, it missed measured formation enthalpies by 0.06 eV per atom and volumes by 1.7% on average. Its competing phases and elements may have used any of our builds. Put on one zero, their energies agreed within 0.13 meV per atom in nine of ten, but about one magnetic run in fifty ended in another state."}}, "run_times": {"relaxation_and_ground_state": ["The learned potential PET-MAD, first guess at the structure, which DFT may not use (13 atoms): 11 s on 4 vCPUs (Intel Xeon).", "r²SCAN+rVV10 single point, 3 runs (13 atoms): from 10 s (150 k-points, light settings) to 21 s (36 k-points, spin-polarised) on 4 vCPUs (AMD EPYC), summing to 45 s.", "r²SCAN+rVV10 single point, 16 runs (spin-polarised): from 6 s (13 atoms, 150 k-points, light settings) to 25 s (26 atoms, 72 k-points, light settings) on 16 vCPUs, summing to 4.1 min.", "r²SCAN+rVV10 relaxation, 4 runs (13 atoms, spin-polarised): from 9 s (60 k-points, 2 steps) to 28 s (150 k-points, 10 steps) on 16 vCPUs (AMD EPYC), summing to 66 s.", "r²SCAN+rVV10 single point with band energies, 4 runs (13 atoms, 384 k-points, spin-polarised): from 17 s (bands at 21 k-points) to 31 s (bands at 116 k-points) on 16 vCPUs (AMD EPYC), summing to 87 s.", "Together these used 1.8 vCPU-hours."]}}